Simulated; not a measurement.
{"formula": "Zn(NH3)CO3", "space_group": "Pna2_1", "property": "effective masses", "method": {"name": "r²SCAN+rVV10 without spin–orbit coupling or phonons, as the bare bands' conductivity masses, averaged over each edge's carriers at 300 K", "program": "The DFT code and BoltzTraP2 26.3.1", "known_error": "We have no test on bands as narrow as its holes', whose masses depend strongly on the functional, and whose real carriers often hop as small polarons, while in our tests the electrons' masses of 12 semiconductors were 8% off HSE06's."}, "notes": ["A carrier's mass is the harmonic mean over directions.", "The distance to the next band is the least at one k-point, among the states within 0.1 eV of the edge.", "The remaining notes are on the crystal's structure and ground state.", "The gap in r²SCAN+rVV10 is typically 20 to 30% too narrow, by our tests."], "caution": "The crystal's structure or ground state is in some doubt; see the notes after the results.", "structure": {"cell": {"a": 9.197, "b": 7.543, "c": 5.256}, "sites": [["Zn", "4a", 0.1425, 0.1826, 0], ["C", "4a", 0.122, 0.8617, 0.2579], ["O", "4a", -0.0148, 0.8935, 0.2242], ["O", "4a", 0.1606, 0.7189, 0.3733], ["O", "4a", 0.2181, 0.9688, 0.1746], ["N", "4a", 0.0606, 0.3456, 0.2606], ["H", "4a", 0.0447, 0.6303, 0.7114], ["H", "4a", 0.0611, 0.2818, 0.4321], ["H", "4a", 0.1099, 0.4656, 0.2863]], "relaxed_in": "r²SCAN+rVV10", "starting_structure": "a calculated one from the Materials Project"}, "values": {"electron_mass_mₑ": 0.61, "electron_masses_by_direction_mₑ": {"along a": 0.53, "along c": 0.67, "along b": 0.67}, "electron_density_of_states_mass_mₑ": 0.61, "effective_density_of_conduction_states_at_300_K_per_cm3": 1.2e+19, "conduction_bottom_at": "Γ", "distance_to_the_next_conduction_band_eV": 1.51, "hole_mass_mₑ": 4.8, "hole_masses_by_direction_mₑ": {"along b": 3.3, "along a": 5.8, "along c": 6.6}, "hole_density_of_states_mass_mₑ": 4.4, "effective_density_of_valence_states_at_300_K_per_cm3": 2.3e+20, "valence_top_at": "Γ", "distance_to_the_next_valence_band_eV": 0.0}, "ground_state": {"method": "r²SCAN+rVV10", "program": "dft", "energy_above_hull_meV_per_atom": 3, "magnetic_order": "none"}, "notes_on_the_results": {"notes": ["The remaining notes are on the crystal's structure and ground state.", "The crystal's relaxation moved far from the starting structure."]}, "run_times": {"this_property": ["r²SCAN+rVV10 single point with band energies, 5 runs (36 atoms, 45 k-points): from 15 s (bands at 36 k-points) to 52 s (bands at 320 k-points) on 16 vCPUs (AMD EPYC), summing to 3.1 min.", "BoltzTraP2, band interpolation and Boltzmann transport (36 atoms, 5 bands, 458 irreducible k-points): 3 s on 4 vCPUs (Intel Xeon).", "Together these used 50 vCPU-minutes."]}}